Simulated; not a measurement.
{"formula": "Am(H2SO4)2(HSO4)2", "space_group": "P-1", "property": "Bader charges", "method": {"name": "r²SCAN+rVV10, with Bader's analysis of the density", "program": "our DFT code", "known_error": "In our tests on over 100 crystals, our DFT code's and VASP's mean charges of an element differed by 0.01 e in the median, and by about 0.3 e at most, in perchlorates, where our DFT code's match a calculation with all the electrons."}, "notes": ["Sites are numbered by element in the order of the structure's list, and are given only where an element's atoms differ by 0.05 e or more.", "A Bader charge is not an oxidation state: in a salt it's usually smaller, and in an alloy it also counts how the atoms share the space.", "Our own script averages the atoms' charges, and gives any maximum of the density on a bond between two like atoms of a non-metal or metalloid to those atoms.", "The values leave out spin–orbit coupling.", "The remaining notes are on the crystal's structure and ground state.", "Nearly all the compounds of Am from which the hull is built are copies of like elements' compounds, so a missing competing phase is likelier than usual.", "A partly filled 5f shell has several states in r²SCAN, and a calculation can end in one that is up to 0.1 eV per atom above the lowest, with another gap and another ranking of the magnetic orders. In our tests against measurement, r²SCAN bound trivalent americium too weakly, by about 0.8 eV for each Am atom, and tetravalent by 0.4. So it can make americium divalent where it really isn't.", "The ground state's moments on americium are the spins alone, without the orbital moments that spin–orbit coupling brings. In trivalent americium, the usual kind, the orbital moment cancels the spin, so americium may really have no moment.", "r²SCAN puts the filled 5f levels of americium too high and the empty ones too low, so the real gap may be much wider than r²SCAN's, as it was by 1.5 to 2 eV in our tests of three dioxides.", "With spin–orbit coupling a gap in r²SCAN+rVV10 is usually too narrow, so it needn't be nearer the real one than the gap without.", "r²SCAN+rVV10 can choose the wrong magnetic order, or give one to a crystal that really has none."], "caution": "The crystal's structure or ground state is in some doubt; see the notes after the results.", "structure": {"cell": {"a": 4.783, "b": 8.197, "c": 8.593, "alpha": 89.56, "beta": 72.91, "gamma": 77.71}, "sites": [["Am", "1a", 0, 0, 0], ["H", "2i", 0.265, 0.04, 0.4128], ["H", "2i", 0.3115, 0.4656, 0.6431], ["H", "2i", 0.3192, 0.5391, 0.1994], ["S", "2i", 0.0795, 0.3421, 0.2621], ["S", "2i", 0.5178, 0.8231, 0.2645], ["O", "2i", 0.0566, 0.7407, 0.8339], ["O", "2i", 0.163, 0.5472, 0.5995], ["O", "2i", 0.2339, 0.4622, 0.1448], ["O", "2i", 0.2848, 0.2392, 0.3348], ["O", "2i", 0.1835, 0.1613, 0.7382], ["O", "2i", 0.2867, 0.9176, 0.4222], ["O", "2i", 0.4407, 0.896, 0.1226], ["O", "2i", 0.4796, 0.6501, 0.2828]], "relaxed_in": "r²SCAN+rVV10", "starting_structure": "a guess, made by putting other elements into another crystal's structure, with its cell estimated from like compounds, by learned potentials and a fit to DFT's volumes"}, "values": {"mean_charges_e": {"Am": 1.72, "H": 0.67, "S": 4.06, "O": -1.38}, "charges_of_unlike_sites_e": {"O1": -1.42, "O2": -1.33, "O3": -1.32, "O4": -1.39, "O5": -1.41, "O6": -1.3, "O7": -1.43, "O8": -1.4}, "mean_basin_volumes_Å3": {"Am": 22.3, "H": 1.4, "S": 3.6, "O": 16.8}}, "ground_state": {"method": "r²SCAN+rVV10", "program": "our DFT code", "energy_above_hull_meV_per_atom": 73, "magnetic_order": "ferromagnetic", "kind_of_order_is_decided_in_this_method": false}, "notes_on_the_results": {"notes": ["The remaining notes are on the crystal's structure and ground state.", "The crystal's relaxation moved far from the starting structure.", "The magnetic order is undecided, since the lowest states are too close to rank with confidence.", "The gap depends on the order: in r²SCAN+rVV10 and on the same k-points, another state, with opposed spins and no net moment, has a gap that is 0.10 eV wider."]}, "run_times": {"this_property": ["Our DFT code, r²SCAN+rVV10 single point with Bader charges (27 atoms, 144 k-points, spin-polarised): 1.8 min on 16 vCPUs (Intel Xeon)."]}}